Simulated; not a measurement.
{"formula": "NbRhSb", "space_group": "F-43m", "property": "surface energy and work function", "of": {"face": "(1 0 0)", "terminations": ["Rh, with NbSb at 1.55 Å beneath it as cut", "NbSb, with Rh at 1.55 Å beneath it as cut"]}, "method": {"name": "r²SCAN on a slab", "program": "dft", "known_error": "In our r²SCAN tests on four faces of Fe and Ni, work functions were 0.25 to 1.0 eV too low, and Fe's mean surface energy matched measurement; other magnets' are untested."}, "notes": ["The slab was started in the crystal's magnetic order, and no other was tried at the face.", "The surface stress is rough: in our test on one face of a metal, it went from 0.8 to 1.9 N/m with the mesh and the thickness.", "The moments are sizes, for each element's outermost atoms, however deep those lie. Each is within a sphere whose radius is about 0.4 of its atom's shortest bond, so a change in that bond at the face changes the value by that alone.", "The cut breaks 10.4 Nb–Rh (2.68 Å), 10.4 Nb–Sb (3.10 Å) and 10.4 Rh–Sb (2.68 Å) bonds per nm², for the two new faces together.", "The slab's two sides differ, so its energy and stress are their means, and any pair of numbers is in the order of the terminations.", "The slab is bare and stoichiometric. A learned potential (PET-OMat) chose its cut and starting positions, from which r²SCAN relaxed it, with its middle held. A reconstruction may have been missed, and no other thickness was tried.", "The values leave out spin–orbit coupling.", "The remaining notes are on the crystal's structure and ground state.", "r²SCAN can give a metal moments that are too large, or that the real one lacks, and can choose the wrong order."], "caution": "Some of these results are doubtful; see the notes after them.", "values": {"mean_surface_energy_J_per_m2": 1.33, "work_function_eV": [4.05, 4.07], "mean_tensile_surface_stress_averaged_over_directions_N_per_m": -0.2, "outer_atoms_move_out_from_slab_middle_A": [{"Rh": -0.26}, {"Nb": -0.29, "Sb": -0.07}], "moment_within_spheres_of_topmost_atoms_μB": [{"Nb": 0.55}, {"Nb": 0.18}], "their_moment_within_spheres_in_the_crystal_μB": [{"Nb": 0.69}, {"Nb": 0.69}]}, "structure": {"cell": {"a": 6.191}, "sites": [["Nb", "4a", 0, 0, 0], ["Rh", "4c", 0.25, 0.25, 0.25], ["Sb", "4b", 0.5, 0.5, 0.5]], "relaxed_in": "r²SCAN", "starting_structure": "a calculated one from the Materials Project", "slab": {"atoms": 24, "thickness_A": 12.4, "surface_cell": {"a": 6.19, "b": 6.19, "gamma": 90.0}}}, "ground_state": {"method": "r²SCAN", "program": "dft", "energy_above_hull_meV_per_atom": 160, "magnetic_order": "ferromagnetic"}, "notes_on_the_results": {"notes": ["Relaxing forms new Nb–Nb bonds of 2.43 Å, and doubles the face's cell.", "It moves Nb atoms by up to 1.0 Å, so the values are of a face that has rearranged, and may no longer end as it was cut.", "Another cut of this face gives 1.3 J/m².", "The remaining notes are on the crystal's structure and ground state.", "Learned potentials relaxed some other structures of this formula and put them higher, and DFT didn't calculate them, so one may still be lower."]}, "run_times": {"this_property": ["The learned potential PET-OMat, first guess at the structure, which DFT may not use (3 atoms): 12 s on 4 vCPUs (AMD EPYC).", "The learned potential PET-OMat, screening and relaxations of candidate slabs, 3 runs (at most 96 atoms): from 16 s (1 face) to 72 s (7 faces) on 16 vCPUs, summing to 1.9 min.", "r²SCAN relaxation in a fixed cell, 5 runs (spin-polarised, cell with vacuum): from 19 s (12 atoms, 81 k-points, 5 steps) to 83 s (15 atoms, 54 k-points, 7 steps) on 16 vCPUs (AMD EPYC), summing to 5.2 min.", "r²SCAN single point, 5 runs (spin-polarised): from 27 s (12 atoms, 169 k-points, cell with vacuum) to 65 s (24 atoms, 81 k-points, cell with vacuum) on 16 vCPUs (AMD EPYC), summing to 3.8 min.", "r²SCAN single point, 2 runs (3 atoms, spin-polarised): 78 s (3,211 k-points) and 2.6 min (3,510 k-points) on 4 vCPUs (AMD EPYC).", "Together these used 3.2 vCPU-hours.", "These runs were for 4 cuts of its faces together."]}}